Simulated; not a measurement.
{"formula": "ZnBeO2", "space_group": "I-42d", "property": "band gap under pressure", "method": {"name": "r²SCAN, from cells of slightly less and more volume with the shape and atoms relaxed, at 0 K", "program": "dft", "known_error": "In our tests of r²SCAN on nine mostly stiff crystals without moments, the gap's dE/d ln V was on average 1.0 eV from the measured one and its dE/dP 7 meV per GPa, though a soft crystal's error per GPa can be many times that."}, "notes": ["The remaining notes are on the crystal's structure and ground state.", "The gap in r²SCAN is typically 20 to 30% too narrow, by our tests."], "structure": {"cell": {"a": 4.256, "c": 7.915}, "sites": [["Zn", "4a", 0, 0, 0], ["Be", "4b", 0, 0, 0.5], ["O", "8d", 0.312, 0.25, 0.125]], "relaxed_in": "r²SCAN", "starting_structure": "a calculated one from the Materials Project"}, "values": {"gap_slope_with_pressure_meV_per_GPa": 21.8, "gap_slope_with_log_volume_eV": -3.95, "least_direct_gap_slope_with_log_volume_eV": -3.95, "hydrostatic_bulk_modulus_GPa": 181}, "ground_state": {"method": "r²SCAN", "program": "dft", "energy_above_hull_meV_per_atom": 43, "band_gap_eV": 3.37, "magnetic_order": "none"}, "notes_on_the_results": {"notes": ["With 2% less and more volume (steps of 0.02 in ln V), and the shape and atoms relaxed, the pressure changes by +3.77 and −3.48 GPa, which is a bulk modulus of 181 GPa. Each 1% of volume changes a by 0.25% and c by 0.49%.", "The r²SCAN gap changes by +80 meV when squeezed and by −78 meV when stretched, so dE/d ln V is −3.95 eV and dE/dP is 21.8 meV per GPa.", "The gap stays direct, so the least direct gap has nearly the same slope."]}, "run_times": {"this_property": ["r²SCAN relaxation in a fixed cell, 7 runs (8 atoms, 600 k-points): from 10 s (1 step) to 15 s (3 steps) on 4 vCPUs (AMD EPYC), summing to 85 s.", "r²SCAN single point with band energies, 3 runs (8 atoms, 128 k-points, bands at 49 k-points): 8 to 9 s each on 4 vCPUs (AMD EPYC), summing to 25 s.", "Together these used 7.3 vCPU-minutes."]}}